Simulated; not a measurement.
{"formula": "Y6Ag5", "space_group": "Immm", "property": "orbital make-up of the electronic states", "method": {"name": "r²SCAN, with Löwdin's projections of the states", "program": "our DFT code", "known_error": "In our tests on 61 crystals, our DFT code and VASP agreed within 0.05 eV on a centre and 1 point on a share nine times in ten, but another choice of orbitals often changes a share by 10 to 60% of itself, and typically moves a centre by 0.1 eV, or by 0.3 for an early metal's d and 0.7 for a metal's p."}, "notes": ["Our DFT code projects the states on free atoms' orbitals, made orthogonal by Löwdin's method, and our own script averages over energy, so counts and shares are approximate.", "A shell's centre is the mean energy of the middle 80% of its filled states, over all its element's atoms, and its marks are the means around their 10% and 90% points. Its count includes its share of the bonds, so a formally empty shell has one too.", "Energies are from the Fermi level, and states are counted down to −12 eV, or −17 for Y 4d. A shell may have gaps between its marks, so its centre is a mean and needn't be a level. Weight in a distant band can pull a mark far out, and the centre too.", "Densities of states are of both spins, and are converged to about 5%, except beside narrow peaks and in dips. Those at the Fermi level are averaged over about 0.1 eV, so beside a steep edge they take in its tail.", "The rest of the states lies in shells that aren't named, such as most elements' outer s, or in no orbital, as between the atoms. Most metals' empty p shells aren't projected on, so their neighbours' counts and shares take in part of that weight.", "The d shell of Y is wide enough to take in part of the neighbours' states, so its weight in the filled states and at the Fermi level can be too high."], "values": {"filled_shells": {"Y 4d": {"electrons_per_atom": 2.1, "centre_eV": -1.73, "lower_mark_eV": -5.2, "upper_mark_eV": -0.3}, "Ag 4d": {"electrons_per_atom": 9.7, "centre_eV": -5.31, "lower_mark_eV": -5.6, "upper_mark_eV": -4.8}}, "states_at_the_fermi_level_per_eV_per_atom": 0.72, "mean_states_per_eV_per_atom_in_ranges_from_the_fermi_level": {"−1.5 to 0 eV": 0.64, "−0.3 to 0 eV": 0.64, "0 to 0.3 eV": 0.71, "0 to 1.5 eV": 0.94}, "shares_at_the_fermi_level_percent": {"Y 4d": 73, "Ag 4d": 4, "the rest": 23}, "states_at_the_fermi_level_per_eV_per_atom_of_its_element": {"Y 4d": 0.96, "Ag 4d": 0.066}}, "structure": {"cell": {"a": 5.078, "b": 7.245, "c": 15.199}, "sites": [["Y", "4g", 0, 0.2519, 0], ["Y", "8l", 0, 0.2481, 0.3366], ["Ag", "2b", 0, 0.5, 0.5], ["Ag", "4i", 0, 0, 0.1702], ["Ag", "4j", 0.5, 0, 0.3281]], "relaxed_in": "r²SCAN", "starting_structure": "a calculated one from the Alexandria database"}, "ground_state": {"method": "r²SCAN", "program": "our DFT code", "energy_above_hull_meV_per_atom": 70, "magnetic_order": "none"}, "notes_on_the_results": {"notes": ["Within 1.5 eV of the Fermi level the density of states, per eV and atom and averaged over about 0.1 eV, is highest (1.87) at +0.55 eV. It stays above half of that from +0.33 to +0.88 eV. Within 1.5 eV of the Fermi level it is lowest (0.26) at the lower end of that range."]}, "run_times": {"this_property": ["Our DFT code, r²SCAN single point with density of states (11 atoms, 8×8×8 k-mesh, 14×14×14 k-mesh for the density of states): 49 s on 16 vCPUs (AMD EPYC)."]}}